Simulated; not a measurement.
{"property": "capture of carriers at a defect's level", "host": "wurtzite GaN", "formula": "GaN", "space_group": "P6_3mc", "defect": "As on a site of N next to Ca on a site of Ga", "symbol": "As_N–Ca_Ga", "level": "(+3/+2)", "series": ["Capture at the levels of As_N–Ca_Ga in wurtzite GaN", "Capture at the (+3/+2) level of As_N in wurtzite GaN, alone and with a neighbouring defect", "Capture at the (+3/+2) level of Ca_Ga in wurtzite GaN, alone and with a neighbouring defect"], "method": "Every value is calculated by DFT, and not measured, in our plane-wave PAW DFT code. Each is under its method's name: the screened hybrid HSE06; DD-r²SCAN, which is r²SCAN with a share of 1/ε∞ = 0.184 of unscreened exact exchange; the middle-range hybrid HISS; or plain r²SCAN, whose gap is too narrow. The cell has 156 sites, on r²SCAN's lattice, with one mean-value k-point and smooth cutoffs centred on 480 eV (HSE06 and HISS) and 510 eV (DD-r²SCAN and r²SCAN). Each charge's start came from a search of many sites, shapes and spins in r²SCAN and HSE06, on an earlier build. HSE06 relaxed those starts. To find two states that a downhill path joins, one charge's structure is then given the other charge and relaxed. Each method relaxed both states at those spins, and followed each along the line through the minima, with closed shells kept unpolarised. Lower electronic states were searched for at both minima's structures, and not at the other points. The points take a looser SCF tolerance than the default, which moved a test's energy by under 0.2 meV. Where the carrier leaves its orbital on the defect, the difference of the two curves is extended as a straight line. Levels have Kumagai and Oba's correction (Phys. Rev. B 89, 195205), and count from that method's own band edges. The ions beyond the cell are added, as a second vibration that a point charge displaces, to the relaxation energies, Huang–Rhys factors, light, barriers and cross-sections. Cross-sections follow Alkauskas, Yan and Van de Walle (Phys. Rev. B 90, 075202), on each method's anharmonic curves. All take HSE06's electron–phonon coupling with the bands within 26 meV of the edge, uncorrected for the cell's charge, and a point charge's Sommerfeld factor at HSE06's harmonic mean mass. That analysis is by our own code. There is no spin–orbit coupling, dispersion term, vibrational entropy or narrowing of the gap by vibrations.", "lab_check": {"result": "This kind missed most of the marks that were set before it was compared with measurements. Only its levels passed. The figures are HSE06's, mostly for Si, Ge and GaN, and no gate oxide or silicon nitride was checked.", "levels": "Passed in HSE06 and DD-r²SCAN, and missed in the other two. 55 of 57 were found, and missed by 0.13 eV on average (10% of the gap), and by up to 0.67. DD-r²SCAN's missed by 0.13, HISS's by 0.18 and r²SCAN's by 0.28. Differences within a host missed by 0.14 eV, which is 90% of their mean size, though those over 0.2 eV had the right sign in 93% of pairs. The only three in oxides (Ga₂O₃ and ZnO) were all about 0.4 eV too shallow (34 to 71% of their depth). HSE06's gaps of GaN and AlN are 8% too narrow, and the other hybrids' 5 to 16% too wide. Oxides' gaps may be further off.", "relaxation_energies": "Missed. 20 were too large by 0.17 eV on average (53% of the measured mean), as an offset and not a factor, and the other hybrids' were larger still. In GaN about 0.07 eV of that comes from how the measured ones are defined. Changes within a host were good to 28%, and those over 0.1 eV had the right sign in 96% of pairs. Ten phonon energies were 37% too low, largely as they leave out the ions beyond the cell.", "light": "Missed. All 16 energies were too low, by 0.45 eV on average (17%; DD-r²SCAN's missed by 12% and HISS's by 11%) and by up to 1.3 in ZnO, though changes over 0.2 eV within a host all had the right sign. Ten widths in GaN were within 11% on average, but their order was unreliable.", "cross_sections": "Missed badly. 30 of 44 got a value. The 16 that release under three times their relaxation energy were off by a median factor of 10, and by up to 10⁵. The other 14 were off by a median factor of about 6,000, and by up to 10¹⁰ or more, nearly all too low, as were all 7 at attractive centres.", "barriers": "Missed. The cross-sections' own had a value for only 11, which missed by 0.02 eV on average, or as much as their size. Of the 16 classical barriers on the curves, 8 were under 0.1 eV, and the rest were 0.12 to 2.3 eV. So a high barrier or a small cross-section here doesn't show that the real capture is slow."}, "known_error": "A random sample, of 69 levels of 25 defects, was repeated in HSE06 in a cell about twice as large, at one k-point. In gaps over 2 eV the levels moved by 0.3% of the gap on average, the relaxation energies by 1.5% of their mean and the barriers by 5% of theirs. In narrower gaps those were 1.3%, 7% and 27%, the last mostly in a few cases. Cross-sections typically moved under twofold, but at worst by over 10⁵ (in Ge). By the later, fuller set of those repeats, about one in nine distances between the minima, and one in seven Huang–Rhys factors, moved by 10% or more. Searching 26 crossings in all coordinates changed their barriers by about 20% of their mean, and lowered 5 by over 0.1 eV. In a small cell, VASP's HSE06 repeated 172 sums of the two relaxation energies to 0.3% of their mean in the wider gaps, and to 0.5% in the narrower. In one more it ended in another electronic state, and was 55% higher. A barrier that rests on an extended curve is rough. Searching 61 defects again, with three times the random moves, found a lower state at 7 of their 183 stable charges (4%).", "definitions": "Q is the mass-weighted distance along the straight line from the higher charge's minimum (x = 0) to the lower's (x = 1). A charge's relaxation energy is its energy at the other's structure above its own minimum. Its phonon energy is from the cell's curvature along Q about that minimum, and its Huang–Rhys factor counts the phonons in its relaxation. A barrier on the curves is the least classical energy at which the two states meet, with the carrier at its band's edge. Tunnelling or a crossing off the line can make a real activation energy far lower, and a repulsive centre's field adds to it. Marcus's is (released − λ)²/4λ, for the mean relaxation energy λ, where the two are within twofold. A capture is inverted if it releases more than the final charge's relaxation energy. Light's energies are vertical ones, between the level and that band's edge. They're given where they lie in the gap and both charges keep the carrier on the defect, and don't show that it glows. A width is at half height, for a Gaussian. It takes one vibration along the line for all those in the cell, and so is narrower than they would give wherever soft and stiff ones both take part. A cross-section is for direct capture by many phonons alone, into one final structure, and is the coefficient over √(3kT/m), with the density-of-states mass. It leaves out capture through excited or hydrogen-like states, other vibrations, Auger capture and light, so a real one can be far larger. The carrier is taken to be in its band, though many oxides trap holes by themselves. A host's atom between the sites, with an empty site beside it, has sometimes just swung aside by about 1 Å, with its bonds whole. A small v is a vacancy.", "notes_with_values_in_HSE06_unless_they_name_another_method": ["Some of these results are doubtful; see the notes after them."], "band_gap_eV": {"HSE06": 3.21, "DD-r²SCAN": 3.69, "HISS": 4.06, "r²SCAN": 2.36}, "level_above_valence_band_eV": {"HSE06": 0.42, "DD-r²SCAN": 0.47, "HISS": 0.66, "r²SCAN": -0.23}, "distance_between_the_minima_u½Å": {"HSE06": 6.28, "DD-r²SCAN": 6.36, "HISS": 6.81, "r²SCAN": 5.54}, "longest_move_of_an_atom_Å": {"HSE06": 0.58, "DD-r²SCAN": 0.59, "HISS": 0.64, "r²SCAN": 0.5}, "part_of_each_relaxation_energy_from_ions_beyond_the_cell_eV": 0.14, "states": [{"charge": 3, "net_spin_μB": 0, "structure_in_HSE06": "One Ca lies between the sites, with 6 N at 2.20 to 2.48 Å, 4 Ga at 2.46 to 2.83 Å and 1 As at 2.59 Å. One As lies between the sites, with 2 N at 1.89 to 2.11 Å, 1 Ga at 2.40 Å and 1 Ca at 2.59 Å. A 4-fold site of N is empty, 3.52 Å from the Ca and 1.05 Å from the As. A 4-fold site of Ga is empty, 1.57 Å from the Ca and 1.06 Å from the As. The two empty sites are 1.95 Å apart. Those two atoms are 2.59 Å apart. Of the host's other atoms, these have drawn apart: Ga–N from 1.95 to 3.17 Å.", "relaxation_energy_eV": {"HSE06": 0.78, "DD-r²SCAN": 0.71, "HISS": 0.92, "r²SCAN": 0.45}, "phonon_energy_meV": {"HSE06": 26, "DD-r²SCAN": 24, "HISS": 28, "r²SCAN": 18}, "Huang_Rhys_factor": {"HSE06": 26.0, "DD-r²SCAN": 25.0, "HISS": 29.0, "r²SCAN": 18.0}}, {"charge": 2, "net_spin_μB": 1, "structure_in_HSE06": "One Ca lies between the sites, with 6 N at 2.17 to 2.65 Å, 3 Ga at 2.55 to 2.79 Å and 1 As at 2.76 Å. One As lies 0.69 Å from a 4-fold site of N, with 1 N at 1.87 Å and 2 Ga at 2.36 to 2.38 Å. A 4-fold site of Ga is empty, 1.36 Å from the Ca and 1.44 Å from the As. Those two atoms are 2.76 Å apart. Of the host's other atoms, these have drawn apart: Ga–N from 1.95 to 3.26 Å.", "relaxation_energy_eV": {"HSE06": 1.76, "DD-r²SCAN": 1.88, "HISS": 2.13, "r²SCAN": 1.52}, "phonon_energy_meV": {"HSE06": 23, "DD-r²SCAN": 23, "HISS": 25, "r²SCAN": 22}, "Huang_Rhys_factor": {"HSE06": 73.0, "DD-r²SCAN": 76.0, "HISS": 82.0, "r²SCAN": 63.0}}], "electron_capture": {"reaction": "As_N–Ca_Ga(+3) + e⁻ → As_N–Ca_Ga(+2)", "centre": "attractive", "energy_released_eV": {"HSE06": 2.8, "DD-r²SCAN": 3.22, "HISS": 3.4, "r²SCAN": 2.6}, "barrier_rests_on_an_extended_curve_in": "HSE06, DD-r²SCAN, HISS and r²SCAN", "emitted_light_eV": {"HSE06": 1.04, "DD-r²SCAN": 1.34, "HISS": 1.27, "r²SCAN": 1.07}, "its_width_at_0_K_eV": {"HSE06": 0.44, "DD-r²SCAN": 0.46, "HISS": 0.46, "r²SCAN": 0.47}, "doubts_on_the_cross_section": "An attractive centre often captures much faster through its hydrogen-like states.", "direct_multiphonon_cross_section_at_300_K_cm²": {"HSE06": 7.9e-18, "DD-r²SCAN": 1.5e-19, "HISS": 3.8e-19, "r²SCAN": 1.7e-17}, "its_range_among_the_hybrids_in_decades": 1.7, "in_HSE06": {"coupling_eV_per_u½Å": 0.0061, "coupling_taken_at": "As_N–Ca_Ga(+2)", "Sommerfeld_factor_at_300_K": 22.0, "coefficient_at_300_K_cm³_per_s": 2.1e-10, "cross_section_cm²": {"150 K": 3.3e-18, "450 K": 2e-17}, "its_activation_energy_near_300_K_eV": 0.05}}, "hole_capture": {"reaction": "As_N–Ca_Ga(+2) + h⁺ → As_N–Ca_Ga(+3)", "centre": "repulsive", "energy_released_eV": {"HSE06": 0.42, "DD-r²SCAN": 0.47, "HISS": 0.66, "r²SCAN": -0.23}, "barrier_on_the_curves_eV": {"DD-r²SCAN": 0.06, "HISS": 0.06}, "absorbed_light_that_frees_the_carrier_eV": {"HSE06": 2.17, "DD-r²SCAN": 2.35, "HISS": 2.79, "r²SCAN": 1.29}, "doubts_on_the_cross_section": "A point charge overstates the repulsion of so heavy or weakly screened a carrier.", "direct_multiphonon_cross_section_at_300_K_cm²": {"HSE06": 1e-20, "DD-r²SCAN": 1e-19, "HISS": 9.4e-20, "r²SCAN": "under 1e-24"}, "its_range_among_the_hybrids_in_decades": 1.0, "in_HSE06": {"coupling_eV_per_u½Å": 0.0065, "coupling_taken_at": "As_N–Ca_Ga(+3)", "Sommerfeld_factor_at_300_K": 7.2e-05, "coefficient_at_300_K_cm³_per_s": 1e-13, "cross_section_cm²": {"150 K": 4.3e-23, "450 K": 1e-19}, "its_activation_energy_near_300_K_eV": 0.17}}, "agreement_between_methods": {"the_level_lies": {"in the gap's lower half": "HSE06, DD-r²SCAN and HISS", "outside the gap": "r²SCAN"}, "the_lower_barrier_on_the_curves_is": {"the hole's": "HSE06, DD-r²SCAN and HISS", "the electron's": "r²SCAN"}, "the_electron's_capture_is": {"inverted": "HSE06, DD-r²SCAN, HISS and r²SCAN"}, "the_hole's_capture_is": {"not inverted": "HSE06, DD-r²SCAN, HISS and r²SCAN"}, "range_of_λ_among_the_hybrids_as_percent_of_its_mean": 19}, "atoms_in_HSE06": {"orbital_that_takes_the_carrier": "By Löwdin's projections at x = 0.4 and one k-point, which can make like atoms differ, it has 37% on As1 (mostly p), 18% on N2 (mostly p), 10% on Ga3 (mostly p) and 5% on N1 (mostly p), and 4% on the half of the atoms that is furthest from the defect.", "bonds_and_near_distances_that_change_most_Å_from_+3_to_+2": ["N2–As1 2.107 → 3.132", "Ga3–As1 2.996 → 2.382", "N2–Ga5 2.196 → 1.940", "N4–Ca1 2.445 → 2.652", "Ca1–As1 2.591 → 2.762", "Ga6–N2 2.068 → 1.923"], "columns": "atom | place at x = 0, in Å from the defect's middle | move to x = 1, in Å | moments at x = 0 and 1, in μB | Bader charges likewise", "nearest_atoms": ["Ca1 | 1.56 0.99 0.51 | -0.18 -0.15 0.05 | 0.00 0.03 | 1.38 1.40", "As1 | -0.46 -0.55 -0.03 | -0.19 -0.13 -0.54 | 0.00 0.40 | 0.36 -0.03", "N1 | 1.29 -0.90 -0.64 | -0.10 -0.04 -0.12 | 0.00 0.10 | -1.58 -1.55", "N2 | 0.10 0.06 1.91 | 0.13 0.16 0.40 | 0.00 0.07 | -1.54 -1.68", "Ga1 | -3.10 0.41 0.15 | -0.02 -0.01 0.04 | 0.00 0.03 | 1.58 1.59", "N3 | 0.34 2.42 -0.63 | -0.03 -0.07 -0.01 | 0.00 0.04 | -1.70 -1.70", "Ga2 | -1.30 -2.79 0.24 | -0.03 -0.01 -0.01 | 0.00 0.03 | 1.50 1.49", "Ga3 | -1.33 -0.62 -2.89 | 0.02 0.01 0.04 | 0.00 0.05 | 1.59 1.52", "N4 | 3.45 2.13 -0.54 | -0.03 -0.02 0.00 | 0.00 0.00 | -1.68 -1.68", "Ga4 | 1.86 3.38 -0.01 | -0.01 -0.09 0.03 | 0.00 0.01 | 1.63 1.64", "N5 | 3.41 0.24 1.98 | 0.01 0.00 0.03 | 0.00 0.00 | -1.68 -1.69", "N6 | 1.81 2.98 1.97 | 0.00 0.00 0.02 | 0.00 0.00 | -1.69 -1.70", "Ga5 | 0.16 2.12 2.68 | 0.03 -0.02 0.11 | 0.00 0.00 | 1.63 1.66", "Ga6 | 1.81 -0.82 2.68 | 0.00 0.05 0.12 | 0.00 0.01 | 1.66 1.66", "N7 | -1.33 -2.49 -3.12 | 0.00 -0.02 -0.06 | 0.00 0.06 | -1.66 -1.66"]}, "curves_in_HSE06": {"columns": "x | Q in u½Å | the cell's energy in eV above its own minimum, of As_N–Ca_Ga(+3) | of As_N–Ca_Ga(+2). Brackets mark a point that the curve leaves out, as one charge's electrons are changing their state there or before it, and a dash one that wasn't obtained.", "points": ["-0.55 | -3.47 | 2.702 | –", "-0.46 | -2.87 | 1.468 | –", "-0.34 | -2.12 | 0.610 | –", "-0.30 | -1.87 | 0.438 | (2.846)", "0.00 | 0.00 | 0.000 | 1.613", "0.20 | 1.26 | 0.076 | 1.040", "0.40 | 2.51 | 0.219 | 0.598", "0.60 | 3.77 | 0.361 | 0.281", "0.80 | 5.02 | 0.487 | 0.079", "1.00 | 6.28 | 0.633 | 0.000", "1.28 | 8.02 | 1.052 | 0.233", "1.43 | 8.98 | 1.510 | 0.638", "1.60 | 10.07 | 2.338 | 1.442", "1.77 | 11.09 | 3.543 | 2.650"]}, "host_crystal": {"primitive_cell_Å": ["3.1839 0.0000 0.0000", "-1.5920 2.7574 0.0000", "0.0000 0.0000 5.1846"], "supercell_matrix": [[3, -1, 1], [-2, -3, 2], [1, -2, -2]], "nearest_image_Å": 12.6, "means_over_directions_in_r²SCAN": {"optical_permittivity": 5.43, "static_permittivity": 9.95, "mean_longitudinal_optical_phonon_meV": 91}, "masses_of_one_band_and_valley_in_HSE06": {"electron": {"density_of_states": 0.2, "harmonic_mean": 0.2}, "hole": {"density_of_states": 1.4, "harmonic_mean": 0.51}}}, "notes_on_the_results": {"notes_with_values_in_HSE06_unless_they_name_another_method": ["In As_N–Ca_Ga(+3), Ca has left its site.", "In As_N–Ca_Ga(+3), As has left its site.", "At the other charge's structure As_N–Ca_Ga(+3) has a lower electronic state than the one whose values are given: by 0.05 eV in DD-r²SCAN (net spin 0 μB).", "In As_N–Ca_Ga(+2), Ca has left its site.", "In HISS an atom moves by over 0.6 Å, so one straight vibration describes the change only roughly.", "In r²SCAN the level lies outside the gap, so one of the two charges would give up its carrier to a band."]}, "run_times": ["HSE06 relaxation and search for lower electronic states in our DFT code, 3 runs (156 atoms): 25 to 36 s each on one H100.", "HSE06 in our DFT code: both charges' relaxations, the points of both curves, and the searches for lower electronic states (156 atoms): 291 s on one H100.", "HSE06 relaxation of the perfect supercell, and band edges in the primitive cell, in our DFT code (156 atoms): 19 s on one H200.", "HSE06 electron–phonon couplings with the band edges in our DFT code (156 atoms): 120 s on one H100.", "DD-r²SCAN in our DFT code: both charges' relaxations, the points of both curves, and the searches for lower electronic states (156 atoms): 240 s on one H100.", "DD-r²SCAN relaxation of the perfect supercell, and band edges in the primitive cell, in our DFT code (156 atoms): 17 s on one H200.", "HISS in our DFT code: both charges' relaxations, the points of both curves, and the searches for lower electronic states (156 atoms): 312 s on one H100.", "HISS relaxation of the perfect supercell, and band edges in the primitive cell, in our DFT code (156 atoms): 28 s on one H200.", "r²SCAN in our DFT code: both charges' relaxations, the points of both curves, and the searches for lower electronic states (156 atoms): 904 s on 32 vCPUs (Intel Xeon 6975P-C).", "r²SCAN relaxation of the perfect supercell, and band edges in the primitive cell, in our DFT code (156 atoms): 12 s on one H200."]}